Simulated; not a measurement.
{"formula": "MnZn2", "space_group": "I4_1/amd", "property": "optical response and colour of a metal", "method": {"name": "r²SCAN", "program": "dft", "known_error": "In our tests on 21 metals, its reflectance near 633 nm missed the measured one by 4 percentage points in the median, but by 19 to 28 in copper, TiN and AuAl₂, and in an earlier test by 38 in VN."}, "notes": ["The spectrum is that of independent particles, without local fields or spin–orbit coupling. The free electrons' damping isn't calculated, but taken as 0.1 eV. The transitions between bands are smeared by 0.1 eV, and their lifetimes, which would smooth peaks and dips, are left out.", "A reflectance is a flat surface's at normal incidence, and the colour is that of its mirror reflection in daylight. They and ε are means over polarisations. The film is free-standing and has that mean ε, and the sunlight is AM1.5G. The sphere is far smaller than the wavelength, and a value for a range is a mean over photon energy.", "These are the figures of the magnetic order that is given, and can change much with that order. The plasma energy and colour can be far off if the moments are false.", "The lowest plasmon is taken as the first energy at which ε₁ rises through zero with an ε₂ under 2, or under 5 if that zero is sharp. The strongest peak of energy loss can lie far higher. Over 8 eV ε₁ often grazes zero, so the plasmon can be many eV wide, and another zero could have counted. Its energy hasn't been tested against measurement.", "The remaining notes are on the crystal's structure and ground state.", "r²SCAN can give a metal moments that are too large, or that the real one lacks, and can choose the wrong order.", "r²SCAN's large moments on Mn made several metals' volumes over 5% too large in our tests."], "caution": "The crystal's structure or ground state is in some doubt; see the notes after the results.", "values": {"unscreened_plasma_energy_of_free_electrons_eV": 4.53, "least_unscreened_plasma_energy_over_polarisations_eV": 3.08, "polarisation_of_plasmon_and_onset": "across c", "lowest_plasmon_eV": 13.89, "interband_onset_eV": null, "reflectance_percent": {"450 nm": 57, "550 nm": 61, "633 nm": 64, "650 nm": 64}, "permittivity_at_633_nm": {"ε1": -8.5, "ε2": 23}, "interband_ε2": {"0.5 eV": 73, "0.75 eV": 50, "1 eV": 35, "1.25 eV": 30, "1.5 eV": 31, "2 eV": 22, "3 eV": 12, "5 eV": 8.7}, "plasmonic_quality_−ε1/ε2_at_633_nm": 0.36, "colour_CIELAB": {"L*": 83, "a*": -1, "b*": 4, "C*": 5}, "sunlight_absorbed_by_an_opaque_piece_percent": 35, "daylight_through_a_10_nm_film_percent": 20, "width_of_hyperbolic_range_eV": 0.0, "absorption_of_a_small_sphere_in_water_um2_per_um3": {"400 to 700 nm": 17, "700 to 1350 nm": 4.2}, "mean_interband_ε2_from_800_to_2500_nm": 41}, "structure": {"origin_choice": 2, "cell": {"a": 3.845, "c": 22.577}, "sites": [["Mn", "8e", 0, 0.25, 0.2939], ["Zn", "8e", 0, 0.25, 0.126], ["Zn", "8e", 0, 0.25, 0.7903]], "relaxed_in": "r²SCAN", "starting_structure": "a calculated one from the Alexandria database"}, "ground_state": {"method": "r²SCAN", "program": "dft", "energy_above_hull_meV_per_atom": 20, "magnetic_order": "antiferromagnetic"}, "notes_on_the_results": {"notes": ["The free electrons' plasma energy is 4.53 eV (5.1 across c and 3.1 along c). The plasmon is given for light polarised across c, where the crystal conducts best. With the transitions between bands, the lowest plasmon lies at 13.89 eV, where that polarisation's ε₁ rises through zero and ε₂, with the free electrons' part, is 0.81.", "For light polarised across c, the ε₂ of the transitions between bands is already over 1 at 0.3 eV, the lowest energy that is looked at, so no onset is given. A clear window, in which it stays under 1 just above the plasmon, is looked for only where the plasmon lies under 5 eV.", "At 633 nm, depending on the polarisation, it reflects 63% across c and 66% along c, a contrast of 2 points by the unrounded values.", "The absorption of a small sphere of it in water has no strong, clear peak between 0.5 and 5 eV, but rises to 62 μm² per μm³ by 5 eV. The sphere's plasmon needs ε₁ near −3.5 and a small ε₂.", "From 0.83 eV to 1.67 eV, ε₁ is negative for one polarisation and positive for another. But to count as hyperbolic it has to be larger in size than ε₂ in both, and no such range is 0.05 eV wide. Within that stretch it comes nearest at 1.08 eV, where ε is −25 + 33i across c and 13 + 39i along c.", "The remaining notes are on the crystal's structure and ground state.", "Another structure of this formula, one built by analogy with a form of MnBe₂, in space group P6_3/mmc, lies 20 meV per atom below the crystal."]}, "run_times": {"this_property": ["r²SCAN single point with independent-particle optics (12 atoms, 800 k-points, 400-point k-mesh for the optics, 154 bands, k·p interpolation between the k-points, spin-polarised): 2.2 min on 16 vCPUs (AMD EPYC)."]}}